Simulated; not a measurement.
{"formula": "LuPd2Si2", "space_group": "I4/mmm", "property": "plasma frequency and Fermi velocity", "method": {"name": "r²SCAN", "program": "The DFT code and BoltzTraP2 26.3.1", "known_error": "In our tests on 28 metals, its plasma frequencies missed the measured ones by 13% in the median and were mostly too high, most of all in the magnets Fe and FeSn, at 1.7 and 2.6 times the measured."}, "notes": ["BoltzTraP2 interpolated the bands from 264 irreducible k-points. The sums over the Fermi surface are at 300 K, without spin–orbit coupling. The plasma frequency is Drude's, unscreened. All electrons are taken to have one mean free path λ, which isn't calculated. Correlations that make electrons heavier are left out."], "values": {"plasma_frequency_eV": 5.61, "rms_fermi_velocity_1e5_m_per_s": 6.93, "resistivity_times_mean_free_path_1e-16_ohm_m2": 11.0, "lowest_plasma_frequency_eV": 4.77, "highest_plasma_frequency_eV": 7.0, "resistivity_times_mean_free_path_along_best_axis_1e-16_ohm_m2": 7.55, "resistivity_times_mean_free_path_along_worst_axis_1e-16_ohm_m2": 14.3}, "structure": {"cell": {"a": 4.077, "c": 9.932}, "sites": [["Lu", "2a", 0, 0, 0], ["Pd", "4d", 0, 0.5, 0.25], ["Si", "4e", 0, 0, 0.385]], "relaxed_in": "r²SCAN", "starting_structure": "a calculated one from the Materials Project"}, "ground_state": {"method": "r²SCAN", "program": "dft", "energy_above_hull_meV_per_atom": 0, "magnetic_order": "none"}, "notes_on_the_results": {"notes": ["The plasma frequency is 4.77 eV in the ab plane and 7.00 along c, with a root mean square of 5.61. On their own k-mesh, these sums have 0.41 states per eV and atom at the Fermi level.", "The resistivity times λ is 14.3 × 10⁻¹⁶ Ω m² in the ab plane and 7.55 along c, with a harmonic mean of 11.0."]}, "run_times": {"this_property": ["r²SCAN single point with band energies, 3 runs (5 atoms, 512 k-points): from 8 s (bands at 89 k-points) to 14 s (bands at 264 k-points) on 4 vCPUs (AMD EPYC), summing to 35 s.", "BoltzTraP2, band interpolation and Boltzmann transport, 2 runs (5 atoms, 3 bands): 8 s (89 irreducible k-points) and 8 s (264 irreducible k-points) on 4 vCPUs (AMD EPYC).", "Together these used 3.4 vCPU-minutes."]}}